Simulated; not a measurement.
{"property": "capture of carriers at a defect's level", "host": "Hf₀.₅Zr₀.₅O₂ in hafnia's polar orthorhombic form, with Hf and Zr in alternate (001) planes", "formula": "HfZrO4", "space_group": "Pc", "defect": "a vacancy of O next to an interstitial H", "symbol": "v_O–H_i", "level": "(+1/0)", "lies_on": "site 1 of O's 4 kinds (1 Hf and 2 Zr at a mean 2.11 Å in the crystal)", "series": ["Capture at the levels of v_O–H_i in Hf₀.₅Zr₀.₅O₂ in hafnia's polar orthorhombic form, with Hf and Zr in alternate (001) planes", "Capture at the (+1/0) level of v_O in Hf₀.₅Zr₀.₅O₂ in hafnia's polar orthorhombic form, with Hf and Zr in alternate (001) planes, alone and with a neighbouring defect", "Capture at the (+1/0) level of H_i in Hf₀.₅Zr₀.₅O₂ in hafnia's polar orthorhombic form, with Hf and Zr in alternate (001) planes, alone and with a neighbouring defect"], "method": "Every value is calculated by DFT, and not measured, in our plane-wave PAW DFT code. Each is under its method's name: the screened hybrid HSE06; DD-r²SCAN, which is r²SCAN with a share of 1/ε∞ = 0.205 of unscreened exact exchange; the middle-range hybrid HISS; or plain r²SCAN, whose gap is too narrow. The cell has 144 sites, on r²SCAN's lattice, with one mean-value k-point and smooth cutoffs centred on 510 eV (HSE06 and HISS) and 540 eV (DD-r²SCAN and r²SCAN). Each charge's start came from a search of many sites, shapes and spins in r²SCAN and HSE06, on an earlier build. HSE06 relaxed those starts. To find two states that a downhill path joins, one charge's structure is then given the other charge and relaxed. Each method relaxed both states at those spins, and followed each along the line through the minima, with closed shells kept unpolarised. Lower electronic states were searched for at both minima's structures, and not at the other points. The points take a looser SCF tolerance than the default, which moved a test's energy by under 0.2 meV. Where the carrier leaves its orbital on the defect, the difference of the two curves is extended as a straight line. Levels have Kumagai and Oba's correction (Phys. Rev. B 89, 195205), and count from that method's own band edges. The ions beyond the cell are added, as a second vibration that a point charge displaces, to the relaxation energies, Huang–Rhys factors, light, barriers and cross-sections. Cross-sections follow Alkauskas, Yan and Van de Walle (Phys. Rev. B 90, 075202), on each method's anharmonic curves. All take HSE06's electron–phonon coupling with the bands within 26 meV of the edge, uncorrected for the cell's charge, and a point charge's Sommerfeld factor at HSE06's harmonic mean mass. That analysis is by our own code. There is no spin–orbit coupling, dispersion term, vibrational entropy or narrowing of the gap by vibrations.", "lab_check": {"result": "This kind missed most of the marks that were set before it was compared with measurements. Only its levels passed. The figures are HSE06's, mostly for Si, Ge and GaN, and no gate oxide or silicon nitride was checked.", "levels": "Passed in HSE06 and DD-r²SCAN, and missed in the other two. 55 of 57 were found, and missed by 0.13 eV on average (10% of the gap), and by up to 0.67. DD-r²SCAN's missed by 0.13, HISS's by 0.18 and r²SCAN's by 0.28. Differences within a host missed by 0.14 eV, which is 90% of their mean size, though those over 0.2 eV had the right sign in 93% of pairs. The only three in oxides (Ga₂O₃ and ZnO) were all about 0.4 eV too shallow (34 to 71% of their depth). HSE06's gaps of GaN and AlN are 8% too narrow, and the other hybrids' 5 to 16% too wide. Oxides' gaps may be further off.", "relaxation_energies": "Missed. 20 were too large by 0.17 eV on average (53% of the measured mean), as an offset and not a factor, and the other hybrids' were larger still. In GaN about 0.07 eV of that comes from how the measured ones are defined. Changes within a host were good to 28%, and those over 0.1 eV had the right sign in 96% of pairs. Ten phonon energies were 37% too low, largely as they leave out the ions beyond the cell.", "light": "Missed. All 16 energies were too low, by 0.45 eV on average (17%; DD-r²SCAN's missed by 12% and HISS's by 11%) and by up to 1.3 in ZnO, though changes over 0.2 eV within a host all had the right sign. Ten widths in GaN were within 11% on average, but their order was unreliable.", "cross_sections": "Missed badly. 30 of 44 got a value. The 16 that release under three times their relaxation energy were off by a median factor of 10, and by up to 10⁵. The other 14 were off by a median factor of about 6,000, and by up to 10¹⁰ or more, nearly all too low, as were all 7 at attractive centres.", "barriers": "Missed. The cross-sections' own had a value for only 11, which missed by 0.02 eV on average, or as much as their size. Of the 16 classical barriers on the curves, 8 were under 0.1 eV, and the rest were 0.12 to 2.3 eV. So a high barrier or a small cross-section here doesn't show that the real capture is slow."}, "known_error": "A random sample, of 69 levels of 25 defects, was repeated in HSE06 in a cell about twice as large, at one k-point. In gaps over 2 eV the levels moved by 0.3% of the gap on average, the relaxation energies by 1.5% of their mean and the barriers by 5% of theirs. In narrower gaps those were 1.3%, 7% and 27%, the last mostly in a few cases. Cross-sections typically moved under twofold, but at worst by over 10⁵ (in Ge). By the later, fuller set of those repeats, about one in nine distances between the minima, and one in seven Huang–Rhys factors, moved by 10% or more. Searching 26 crossings in all coordinates changed their barriers by about 20% of their mean, and lowered 5 by over 0.1 eV. In a small cell, VASP's HSE06 repeated 172 sums of the two relaxation energies to 0.3% of their mean in the wider gaps, and to 0.5% in the narrower. In one more it ended in another electronic state, and was 55% higher. A barrier that rests on an extended curve is rough. Searching 61 defects again, with three times the random moves, found a lower state at 7 of their 183 stable charges (4%).", "definitions": "Q is the mass-weighted distance along the straight line from the higher charge's minimum (x = 0) to the lower's (x = 1). A charge's relaxation energy is its energy at the other's structure above its own minimum. Its phonon energy is from the cell's curvature along Q about that minimum, and its Huang–Rhys factor counts the phonons in its relaxation. A barrier on the curves is the least classical energy at which the two states meet, with the carrier at its band's edge. Tunnelling or a crossing off the line can make a real activation energy far lower, and a repulsive centre's field adds to it. Marcus's is (released − λ)²/4λ, for the mean relaxation energy λ, where the two are within twofold. A capture is inverted if it releases more than the final charge's relaxation energy. Light's energies are vertical ones, between the level and that band's edge. They're given where they lie in the gap and both charges keep the carrier on the defect, and don't show that it glows. A width is at half height, for a Gaussian. It takes one vibration along the line for all those in the cell, and so is narrower than they would give wherever soft and stiff ones both take part. A cross-section is for direct capture by many phonons alone, into one final structure, and is the coefficient over √(3kT/m), with the density-of-states mass. It leaves out capture through excited or hydrogen-like states, other vibrations, Auger capture and light, so a real one can be far larger. The carrier is taken to be in its band, though many oxides trap holes by themselves. A host's atom between the sites, with an empty site beside it, has sometimes just swung aside by about 1 Å, with its bonds whole. A small v is a vacancy.", "notes_with_values_in_HSE06_unless_they_name_another_method": ["In this host HSE06 traps a hole with no defect, about 0.35 eV from its band's edge. So a defect binds one only by as much as its level is deeper than that.", "Some of these results are doubtful; see the notes after them."], "band_gap_eV": {"HSE06": 5.62, "DD-r²SCAN": 6.33, "HISS": 6.49, "r²SCAN": 4.47}, "level_above_valence_band_eV": {"HSE06": 5.0, "DD-r²SCAN": 5.37, "HISS": 5.64, "r²SCAN": 4.15}, "distance_between_the_minima_u½Å": {"HSE06": 2.16, "DD-r²SCAN": 2.23, "HISS": 2.12, "r²SCAN": 2.12}, "longest_move_of_an_atom_Å": {"HSE06": 0.17, "DD-r²SCAN": 0.18, "HISS": 0.17, "r²SCAN": 0.2}, "part_of_each_relaxation_energy_from_ions_beyond_the_cell_eV": 0.29, "states": [{"charge": 1, "net_spin_μB": 0, "structure_in_HSE06": "One H lies on a 3-fold site of O, with 2 Zr at 2.13 to 2.29 Å, 1 Hf at 2.19 Å and 1 O at 2.44 Å.", "relaxation_energy_eV": {"HSE06": 0.94, "DD-r²SCAN": 1.01, "HISS": 1.05, "r²SCAN": 0.89}, "phonon_energy_meV": {"HSE06": 35, "DD-r²SCAN": 36, "HISS": 39, "r²SCAN": 34}, "Huang_Rhys_factor": {"HSE06": 22.0, "DD-r²SCAN": 23.0, "HISS": 23.0, "r²SCAN": 21.0}}, {"charge": 0, "net_spin_μB": 1, "structure_in_HSE06": "One H lies on a 3-fold site of O, with 2 Zr at 2.06 to 2.29 Å, 1 Hf at 2.09 Å and 1 O at 2.42 Å.", "relaxation_is_a_rough_one_from_an_extended_curve_in": "HSE06 and r²SCAN", "relaxation_energy_eV": {"HSE06": 0.76, "DD-r²SCAN": 0.8, "HISS": 0.89, "r²SCAN": 0.69}, "phonon_energy_meV": {"HSE06": 31, "DD-r²SCAN": 32, "HISS": 35, "r²SCAN": 27}, "Huang_Rhys_factor": {"HSE06": 19.0, "DD-r²SCAN": 20.0, "HISS": 21.0, "r²SCAN": 18.0}}], "electron_capture": {"reaction": "v_O–H_i(+1) + e⁻ → v_O–H_i(0)", "centre": "attractive", "energy_released_eV": {"HSE06": 0.62, "DD-r²SCAN": 0.96, "HISS": 0.85, "r²SCAN": 0.32}, "barrier_rests_on_an_extended_curve_in": "HSE06, DD-r²SCAN and r²SCAN", "barrier_on_the_curves_eV": {"HSE06": 0.01, "DD-r²SCAN": 0.01, "HISS": 0.0, "r²SCAN": 0.05}, "Marcus's_barrier_eV": {"HSE06": 0.02, "DD-r²SCAN": 0.0, "HISS": 0.0, "r²SCAN": 0.07}, "emitted_light_eV": {"DD-r²SCAN": 0.16}, "absorbed_light_that_frees_the_carrier_eV": {"HSE06": 1.56, "DD-r²SCAN": 1.96, "HISS": 1.9, "r²SCAN": 1.2}, "doubts_on_the_cross_section": "A value over 2.4e-14 cm² passes what s-wave scattering allows at 300 K, so it only shows that the capture is very fast.", "direct_multiphonon_cross_section_at_300_K_cm²": {"HSE06": 1.8e-13, "DD-r²SCAN": 2.1e-13, "HISS": 2.1e-13, "r²SCAN": 3.1e-14}, "its_range_among_the_hybrids_in_decades": 0.1, "in_HSE06": {"coupling_eV_per_u½Å": 0.04, "coupling_taken_at": "v_O–H_i(0)", "Sommerfeld_factor_at_300_K": 9.2, "coefficient_at_300_K_cm³_per_s": 1.5e-06, "cross_section_cm²": {"150 K": 3.9e-13, "450 K": 1.1e-13}, "its_activation_energy_near_300_K_eV": -0.03}}, "hole_capture": {"reaction": "v_O–H_i(0) + h⁺ → v_O–H_i(+1)", "centre": "neutral", "energy_released_eV": {"HSE06": 5.0, "DD-r²SCAN": 5.37, "HISS": 5.64, "r²SCAN": 4.15}, "barrier_on_the_curves_eV": {"HSE06": "over 2.5", "DD-r²SCAN": "over 2.5", "HISS": "over 2.5"}, "Marcus's_barrier_eV": {"HSE06": "over 2.5", "DD-r²SCAN": "over 2.5", "HISS": "over 2.5", "r²SCAN": "over 2.5"}, "emitted_light_eV": {"HSE06": 4.06, "DD-r²SCAN": 4.37, "HISS": 4.6, "r²SCAN": 3.26}, "its_width_at_0_K_eV": {"HSE06": 0.51, "DD-r²SCAN": 0.52, "HISS": 0.54, "r²SCAN": 0.51}, "absorbed_light_that_frees_the_carrier_eV": {"DD-r²SCAN": 6.17}, "doubts_on_the_cross_section": "In HSE06 the capture releases over three times its relaxation energy, where one vibration gives far too little, and other routes usually take over.", "direct_multiphonon_cross_section_at_300_K_cm²": {"HSE06": "under 1e-24", "DD-r²SCAN": "under 1e-24", "HISS": "under 1e-24", "r²SCAN": "under 1e-24"}, "in_HSE06": {"coupling_eV_per_u½Å": 0.013, "coupling_taken_at": "v_O–H_i(0)", "Sommerfeld_factor_at_300_K": 1.0}}, "agreement_between_methods": {"the_level_lies": {"in the gap's upper half": "HSE06, DD-r²SCAN, HISS and r²SCAN"}, "the_lower_barrier_on_the_curves_is": {"the electron's": "HSE06, DD-r²SCAN, HISS and r²SCAN"}, "the_electron's_capture_is": {"not inverted": "HSE06, HISS and r²SCAN", "inverted": "DD-r²SCAN"}, "the_hole's_capture_is": {"inverted": "HSE06, DD-r²SCAN, HISS and r²SCAN"}, "range_of_λ_among_the_hybrids_as_percent_of_its_mean": 13}, "atoms_in_HSE06": {"orbital_that_takes_the_carrier": "By Löwdin's projections at x = 0.5 and one k-point, which can make like atoms differ, it has 53% on Zr1 (mostly d) and 8% on Zr2 (mostly d), and 3% on the half of the atoms that is furthest from the defect.", "bonds_and_near_distances_that_change_most_Å_from_+1_to_0": ["Zr1–Zr2 3.933 → 3.768", "O9–Zr1 2.100 → 2.248", "Zr1–O6 2.223 → 2.332", "O10–Zr1 2.147 → 2.246", "H1–Hf1 2.189 → 2.093", "Zr1–Hf1 3.885 → 3.795", "O8–Hf3 2.156 → 2.088", "Zr4–O6 2.180 → 2.114"], "shortest_distances_between_a_vacancy's_neighbours_Å": ["Zr–Hf 3.58 → 3.56 (3.42 in the perfect crystal)", "Zr–Hf 3.89 → 3.80 (3.72 in the perfect crystal)", "Zr–Zr 3.93 → 3.77 (3.76 in the perfect crystal)"], "columns": "atom | place at x = 0, in Å from the defect's middle | move to x = 1, in Å | moments at x = 0 and 1, in μB | Bader charges likewise", "nearest_atoms": ["H1 | 0.00 0.02 -0.03 | 0.04 0.01 -0.13 | 0.00 0.03 | -0.65 -0.70", "Zr1 | -0.89 1.78 0.78 | 0.07 -0.13 0.03 | 0.00 0.53 | 2.70 2.35", "Hf1 | -0.53 -1.05 -1.86 | 0.00 0.02 -0.01 | 0.00 0.03 | 2.74 2.72", "Zr2 | 1.87 -1.03 0.79 | -0.03 0.01 0.00 | 0.00 0.06 | 2.70 2.67", "O1 | 0.76 -2.24 -0.53 | -0.01 -0.01 0.00 | 0.00 0.00 | -1.40 -1.40", "O2 | -2.54 0.67 0.00 | -0.03 -0.01 0.01 | 0.00 0.01 | -1.37 -1.38", "O3 | 2.59 0.67 0.00 | -0.01 0.01 0.02 | 0.00 0.00 | -1.37 -1.37", "O4 | 1.19 0.04 2.49 | 0.03 -0.01 0.04 | 0.00 0.03 | -1.38 -1.40", "O5 | 1.20 0.00 -2.50 | 0.01 0.00 -0.03 | 0.00 0.01 | -1.38 -1.38", "O6 | 0.70 2.64 -0.51 | 0.06 0.08 -0.01 | 0.00 0.02 | -1.39 -1.39", "O7 | -1.85 -1.99 -0.52 | -0.01 0.00 -0.01 | 0.00 0.00 | -1.39 -1.39", "O8 | -1.42 0.67 2.52 | 0.00 0.03 0.16 | 0.00 0.03 | -1.38 -1.39", "Hf2 | -0.52 -1.00 3.29 | 0.00 0.00 -0.01 | 0.00 0.05 | 2.79 2.75", "O9 | -1.91 3.08 -0.52 | -0.02 -0.01 -0.03 | 0.00 0.02 | -1.38 -1.40", "Zr3 | -3.47 -0.99 0.76 | -0.01 0.00 0.00 | 0.00 0.01 | 2.75 2.74", "O10 | -2.10 3.05 2.02 | 0.01 0.00 0.01 | 0.00 0.01 | -1.38 -1.38", "Zr4 | 1.78 4.05 0.75 | 0.01 0.00 0.01 | 0.00 0.01 | 2.75 2.74", "Hf3 | -3.15 1.69 3.30 | 0.00 0.01 0.00 | 0.00 0.02 | 2.79 2.77"]}, "curves_in_HSE06": {"columns": "x | Q in u½Å | the cell's energy in eV above its own minimum, of v_O–H_i(+1) | of v_O–H_i(0). Brackets mark a point that the curve leaves out, as one charge's electrons are changing their state there or before it, and a dash one that wasn't obtained.", "points": ["-1.83 | -3.97 | 2.614 | –", "-1.37 | -2.96 | 1.412 | –", "-0.91 | -1.97 | 0.611 | –", "-0.45 | -0.98 | 0.147 | (0.636)", "0.00 | 0.00 | 0.000 | (0.438)", "0.25 | 0.54 | 0.043 | 0.269", "0.50 | 1.08 | 0.169 | 0.125", "0.75 | 1.62 | 0.374 | 0.032", "1.00 | 2.16 | 0.656 | 0.000", "1.52 | 3.29 | 1.478 | 0.148", "2.05 | 4.43 | 2.603 | 0.603", "2.60 | 5.62 | 4.061 | 1.398", "3.18 | 6.87 | 5.905 | 2.596"]}, "host_crystal": {"primitive_cell_Å": ["0.0000 5.0511 0.0000", "-0.0077 0.0000 5.0781", "5.2654 0.0000 -0.0080"], "supercell_matrix": [[-2, 1, -1], [1, -2, -1], [-1, -2, 1]], "nearest_image_Å": 12.5, "means_over_directions_in_r²SCAN": {"optical_permittivity": 4.88, "static_permittivity": 23.6, "mean_longitudinal_optical_phonon_meV": 83}, "masses_of_one_band_and_valley_in_HSE06": {"electron": {"density_of_states": 1.8, "harmonic_mean": 1.8}, "hole": {"density_of_states": 2.5, "harmonic_mean": 1.7}}}, "notes_on_the_results": {"notes_with_values_in_HSE06_unless_they_name_another_method": ["v_O–H_i(0) is never the lowest charge (a negative U), by at least 0.09 eV: +1 and -1 are equal at 4.92 eV from the valence band's edge, though their lowest states and its own aren't all on one kind of site."]}, "run_times": ["HSE06 relaxation and search for lower electronic states in our DFT code, 3 runs (144 atoms): 27 to 46 s each on one H100.", "HSE06 in our DFT code: both charges' relaxations, the points of both curves, and the searches for lower electronic states (144 atoms): 234 s on one H100.", "HSE06 relaxation of the perfect supercell, and band edges in the primitive cell, in our DFT code (144 atoms): 24 s on one H200.", "HSE06 electron–phonon couplings with the band edges in our DFT code (144 atoms): 168 s on one H100.", "DD-r²SCAN in our DFT code: both charges' relaxations, the points of both curves, and the searches for lower electronic states (144 atoms): 272 s on one H100.", "DD-r²SCAN relaxation of the perfect supercell, and band edges in the primitive cell, in our DFT code (144 atoms): 24 s on one H200.", "HISS in our DFT code: both charges' relaxations, the points of both curves, and the searches for lower electronic states (144 atoms): 301 s on one H100.", "HISS relaxation of the perfect supercell, and band edges in the primitive cell, in our DFT code (144 atoms): 34 s on one H200.", "r²SCAN in our DFT code: both charges' relaxations, the points of both curves, and the searches for lower electronic states (144 atoms): 1,099 s on 32 vCPUs (AMD EPYC 9755).", "r²SCAN relaxation of the perfect supercell, and band edges in the primitive cell, in our DFT code (144 atoms): 17 s on 32 vCPUs (AMD EPYC)."]}